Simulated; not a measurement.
{"formula": "AgBiCr2O8", "space_group": "I-4", "property": "Seebeck coefficient against doping and temperature", "of": {"carriers": "holes"}, "method": {"name": "Boltzmann equation at a constant relaxation time, on r²SCAN's bands with spin–orbit coupling", "program": "The DFT code and BoltzTraP2 26.3.1"}, "notes": ["BoltzTraP2 interpolated the bands from 177 k-points that symmetry leaves distinct, and misses further points near the edges by about 1 meV.", "Each mass is that of one parabolic band with as many holes and the same conductivity or Seebeck coefficient. Those are of the holes alone, and count the undoped crystal's own among them.", "The values without an axis are for grains of all orientations side by side.", "While one sign of carrier conducts, the coefficient depends on how the relaxation time changes with energy, and not on its length. The second set of values has scattering in proportion to the density of states, which in doped crystals missed measurements by more, nearly always falling short, and sometimes had the wrong sign.", "Doping only moves the Fermi level in the static crystal's bands, which is crude at 10²¹ per cm³. Phonon drag and polarons are left out, and whether the crystal can be so doped or so heated isn't calculated.", "The remaining notes are on the crystal's structure and ground state.", "The gap in r²SCAN is typically 20 to 30% too narrow, by our tests.", "With spin–orbit coupling a gap in r²SCAN is usually too narrow, so it needn't be nearer the real one than the gap without."], "caution": "Some of these results are doubtful; see the notes after them.", "values": {"net_doping_per_cm3": [1e+18, 1e+19, 1e+20, 1e+21], "seebeck_coefficient_microvolt_per_K": {"300 K": [763, 565, 367, 175], "600 K": [826, 628, 429, 232], "900 K": [241, 648, 460, 262]}, "seebeck_coefficient_with_scattering_by_density_of_states_microvolt_per_K": {"300 K": [718, 520, 324, 147], "600 K": [806, 607, 410, 215], "900 K": [-199, 614, 446, 249]}, "seebeck_coefficient_by_axis_microvolt_per_K": {"a": {"300 K": [766, 567, 370, 177], "600 K": [826, 627, 429, 231], "900 K": [240, 645, 458, 260]}, "c": {"300 K": [738, 540, 342, 152], "600 K": [830, 632, 434, 241], "900 K": [249, 670, 483, 288]}}, "conductivity_over_relaxation_time_1e18_per_ohm_m_s": {"300 K": [0.0042, 0.042, 0.41, 3.6], "600 K": [0.0028, 0.028, 0.27, 2.6], "900 K": [0.0035, 0.021, 0.21, 2.0]}, "conductivity_over_relaxation_time_by_axis_1e18_per_ohm_m_s": {"a": {"300 K": [0.0057, 0.057, 0.56, 5.0], "600 K": [0.0038, 0.038, 0.38, 3.6], "900 K": [0.0048, 0.029, 0.29, 2.7]}, "c": {"300 K": [0.0011, 0.011, 0.11, 0.88], "600 K": [0.00068, 0.0067, 0.067, 0.62], "900 K": [0.00093, 0.0055, 0.055, 0.53]}}, "undoped_seebeck_coefficient_microvolt_per_K": {"900 K": -552}, "undoped_seebeck_coefficient_with_scattering_by_density_of_states_microvolt_per_K": {"900 K": -716}, "undoped_seebeck_coefficient_by_axis_microvolt_per_K": {"a": {"900 K": -553}, "c": {"900 K": -544}}, "undoped_conductivity_over_relaxation_time_1e18_per_ohm_m_s": {"900 K": 0.0044}, "undoped_conductivity_over_relaxation_time_by_axis_1e18_per_ohm_m_s": {"a": {"900 K": 0.006}, "c": {"900 K": 0.0012}}, "undoped_carriers_of_each_sign_per_cm3": {"900 K": 3.7e+17}, "fermi_level_below_the_valence_band_top_eV": {"300 K": [-0.18, -0.12, -0.06, 0.01], "600 K": [-0.41, -0.29, -0.17, -0.04], "900 K": [-0.64, -0.47, -0.29, -0.11]}, "conductivity_mass_in_electron_masses": {"300 K": [6.7, 6.8, 6.9, 7.8], "600 K": [10, 10, 10, 11], "900 K": [13, 13, 13, 14]}, "seebeck_mass_in_electron_masses": {"300 K": [8.1, 8.1, 8.0, 7.7], "600 K": [6.6, 6.6, 6.5, 6.3], "900 K": [5.6, 5.6, 5.6, 5.4]}, "highest_power_factor_over_relaxation_time_1e10_W_per_m_K2_s": {"300 K": 11, "600 K": 14, "900 K": 14}, "doping_at_that_power_factor_per_cm3": {"300 K": 9e+20, "600 K": 1e+21, "900 K": 1e+21}, "seebeck_coefficient_at_that_power_factor_microvolt_per_K": {"300 K": 181, "600 K": 232, "900 K": 262}, "gap_of_these_bands_eV": 1.36}, "structure": {"cell": {"a": 5.069, "c": 11.626}, "sites": [["Ag", "2a", 0, 0, 0], ["Bi", "2c", 0, 0.5, 0.25], ["Cr", "2b", 0, 0, 0.5], ["Cr", "2d", 0, 0.5, 0.75], ["O", "8g", 0.1232, 0.2398, 0.4201], ["O", "8g", 0.1295, 0.7435, 0.8259]], "relaxed_in": "r²SCAN", "starting_structure": "a measured one from the Crystallography Open Database"}, "ground_state": {"method": "r²SCAN", "program": "dft", "energy_above_hull_meV_per_atom": 0, "magnetic_order": "none"}, "notes_on_the_results": {"notes": ["The undoped crystal's own electrons and holes change the coefficient by 10 μV/K or more up to 10¹⁹ per cm³ at 900 K, and the second set's often at heavier doping and lower temperature too. Those values hang on the gap, and on giving electrons and holes the same relaxation time. r²SCAN usually makes a gap too narrow. HSE06 gives these bands a gap of 2.28 eV.", "The holes are so heavy that they may hop rather than move in bands, which the calculation assumes.", "The bands have a gap of 1.36 eV, against a gap of 1.56 eV without spin–orbit coupling.", "Within 0.3 eV of their top, the valence bands have maxima at a point near k = (0.13, 0.37, 0) (4 valleys, with one spin), at the zone-boundary point k = (0, 0, 1) (one valley, with one spin, 0.12 eV lower), at a point near k = (0.29, 0.19, 0) (4 valleys, with one spin, 0.16 eV lower), at a point near k = (0.3, 0.06, 1) (4 valleys, with one spin, 0.17 eV lower) and further off at other points. Here k is in the reciprocal axes of the conventional cell. Valleys with a barrier of under 15 meV between them count as one. Where the coupling parts the spins, a valley that is named for a point may lie beside it.", "The undoped values hang on the gap, and the coefficient above all on the assumption that electrons and holes have the same relaxation time. At 300 and 600 K the gap is too wide for the sums to give them.", "The highest power factor is sought among the dopings of 10¹⁷ to 10²¹ per cm³ that give the coefficient the carriers' own sign, and leave the Fermi level within 0.5 eV of the gap. At 600 and 900 K it is still rising at one of those limits."], "on_the_method": {"known_error": "In our only tests with gaps over 1 eV in r²SCAN, on three oxides and TiCoSb, whose gaps reach 2.2 eV, it fell short of all 14 measured coefficients, typically by a third."}}, "run_times": {"this_property": ["r²SCAN+SOC single point with band energies, 2 runs (12 atoms, 75 k-points): 21 s (bands at 44 k-points) and 40 s (bands at 165 k-points) on 16 vCPUs (AMD EPYC).", "BoltzTraP2, band interpolation and Boltzmann transport (12 atoms, 22 bands, 177 irreducible k-points): 11 s on 4 vCPUs (AMD EPYC).", "BoltzTraP2, band interpolation and search for valleys (12 atoms, 22 bands, 177 irreducible k-points): 3 s on 4 vCPUs (AMD EPYC).", "Together these used 17 vCPU-minutes."]}}